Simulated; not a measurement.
{"formula": "Hf7TiO16", "space_group": "P1", "property": "point defect", "of": {"defect": "Al on Hf's site", "site": ["Hf", "1a", 0.0075, 0.5163, 0.0634]}, "method": {"name": "r²SCAN supercell at one k-point, searched from several starting structures in PBEsol, relaxed in VASP, given its energies by single points in our DFT code, corrected for its size, and set against HSE06's band edges", "program": "VASP 6.6.1 for the supercells' structures, with our DFT code for their energies, our DFT code for the band edges and the permittivity, and pydefect 0.10.1 for the correction", "known_error": "Twenty-four acceptors' levels were 0.26 eV from measured ones on average, and mostly too deep; formation energies were 0.5 eV off for Schottky and Frenkel pairs, nearly all in halides, and a like calculation of neutral oxygen vacancies was 0.8 eV off. All those tests but the oxygen vacancies' had VASP's energies for the supercells, and not our DFT code's. The cells weren't relaxed again in our DFT code, which would usually change the energies only slightly. A capture's relaxation and emission peak are more sensitive to that."}, "notes": ["This Al has no valence electron left to give once the defect's charge is −1, so at +1 the further holes are on the host's atoms, some of which may have formed a new bond. Only the nearest neighbours are listed, so longer bonds may be left out. In such a compound of Ti, HSE06's gap may be too wide as well as too narrow, and the levels' depths err with it. The edges' error also passes into the formation energies of charged states, and of those with a shallow or localised carrier.", "The remaining notes are on the crystal's structure and ground state.", "In a wide-gap oxide of Ti, V, Nb, Ta, Mo or W, the gap in r²SCAN is typically 0 to 15% below the measured edge of absorption, by our tests."], "caution": "Some of these results are doubtful; see the notes after them.", "values": {"host_band_gap_eV": 4.75, "stable_charges": [1, -1], "further_charges_may_be_stable": true, "transition_levels": [{"charges": "+1/-1", "above_valence_band_eV": 1.01, "below_conduction_band_eV": 3.74}], "formation_energy_with_fermi_level_at_valence_band_top_eV": {"+1": null, "0": 2.17, "-1": 3.11}, "formation_energy_with_fermi_level_in_mid_gap_eV": 0.74, "growth_for_these_energies": {"favours_the_defect": "most", "chemical_potentials_from_elements_at_0_K_eV": {"Al": -6.62, "Hf": -9.21}, "in_equilibrium_with": ["the phases into which the crystal would decompose, in its place", "O₂ gas at 1000 K and 1 bar", "solid TiO₂ from the Materials Project", "solid Al₂O₃ from the Materials Project"]}, "capture_of_a_carrier": {"charge_before": 0, "captures": "electron", "zero_phonon_line_eV": 3.8, "relaxation_energy_eV": 1.34, "mean_phonon_energy_meV": 53, "huang_rhys_factor": null, "classical_barrier_to_nonradiative_capture_eV": null, "emission_peak_if_radiative_eV": 2.46, "emission_width_at_300_K_eV": 0.71}}, "structure": {"cell": {"a": 7.06, "b": 7.124, "c": 7.235, "alpha": 118.87, "beta": 119.17, "gamma": 90.49}, "sites": [["Hf", "1a", 0, 0, 0], ["Hf", "1a", 0.0075, 0.5163, 0.0634], ["Hf", "1a", 0.0269, 0.5351, 0.5632], ["Hf", "1a", 0.4781, 0.4805, 0.4979], ["Hf", "1a", 0.4913, 0.5043, 0.9958], ["Hf", "1a", 0.5164, 0.0303, 0.5565], ["Hf", "1a", 0.9709, 0.9864, 0.4948], ["Ti", "1a", 0.5167, 0.0335, 0.071], ["O", "1a", 0.0901, 0.3517, 0.2545], ["O", "1a", 0.1578, 0.5201, 0.8902], ["O", "1a", 0.1704, 0.915, 0.8098], ["O", "1a", 0.2937, 0.1664, 0.6597], ["O", "1a", 0.3516, 0.706, 0.3921], ["O", "1a", 0.3646, 0.1249, 0.3001], ["O", "1a", 0.3793, 0.6273, 0.7487], ["O", "1a", 0.4819, 0.3355, 0.1593], ["O", "1a", 0.5891, 0.8594, 0.2433], ["O", "1a", 0.6491, 0.0246, 0.9026], ["O", "1a", 0.6568, 0.4096, 0.7998], ["O", "1a", 0.8001, 0.6686, 0.6678], ["O", "1a", 0.8363, 0.2129, 0.3938], ["O", "1a", 0.8638, 0.6293, 0.3029], ["O", "1a", 0.8755, 0.1294, 0.7555], ["O", "1a", 0.9851, 0.8443, 0.1669]], "relaxed_in": "r²SCAN", "starting_structure": "an ordered model of a disordered alloy, made by putting other elements into a structure from the Materials Project or the Crystallography Open Database and relaxing it with the learned potential PET-OMat"}, "ground_state": {"method": "r²SCAN", "program": "our DFT code", "energy_above_hull_meV_per_atom": 38, "magnetic_order": "none"}, "notes_on_the_results": {"notes": ["Charges from +1 to −1 were calculated, in a supercell of 96 atoms whose images lie 10.1 Å apart. There, at one mean-value k-point, away from Γ, VASP relaxed ten defect structures with PBEsol, and then, with r²SCAN, the best at each charge that the defect held. A relaxation stops, often at its first step in the second functional, once it is predicted to gain under 4 meV more in the first or 8 meV in the second, and that gain is counted. One that runs out of steps may have up to 50 meV left. The size correction (after Kumagai and Oba) uses a static permittivity of 22 to 30 by axis. Of three sites it is on the one that is lowest at a charge of −1, by 0.15 and 0.23 eV in PBEsol. Its other charges were started only there, and on another site its levels may differ. Of the seven sites that Hf has, only three were calculated.", "Aligned by the mean electrostatic potential, HSE06's valence-band top lies 0.70 eV below r²SCAN's, and its conduction-band bottom 0.61 eV above r²SCAN's, whose gap is 3.43 eV with the supercell's settings. These values leave out spin–orbit coupling, which hardly changes the ground state's gap. Unless it is said below, a deep level stays put while those edges move, so its depth changes by that edge's shift.", "The formation energies and levels are from single points in our DFT code with r²SCAN, at the same k-point, on the structures that VASP relaxed: the perfect cell's and the defect's at charges of +1, 0 and −1. The elements' energies are our DFT code's too, as the chemical potentials are. The structures, the spins, the orbitals that decide which states count and the relaxation that follows a capture are VASP's. So are r²SCAN's own gap and band edges above, and the energy by which the perfect crystal traps a carrier, which therefore compares only roughly with the energies here.", "The level (+1/−1) takes more than one electron at once, but there the charge 0 lies 0.06 eV higher, so near that a negative U isn't shown.", "At a charge of −1, it has 6 O at 1.89 to 2.19 Å, where Hf had 7 O at 2.01 to 2.33 Å (of which 1 O is now 2.98 Å away). At a charge of +1, it has 6 O at 1.81 to 2.24 Å, where Hf had 7 O at 2.01 to 2.33 Å (of which 1 O is now 2.90 Å away), and lies 0.4 Å off the site, and one O atom has moved 0.9 Å off its site.", "These energies put the crystal 38 meV per atom above its competing phases of other formulas, so it is taken as level with them, which narrows the chemical potentials' range or fixes them.", "At a charge of 0 the defect can capture an electron from the conduction-band bottom, which frees 3.80 eV. The atoms then move, by 3.0 amu^½ Å in mass-weighted distance, and give 1.34 eV to phonons, so the emission peaks at 2.46 eV. Of that relaxation, 0.34 eV is the correction for the cell's size, mostly for the ions' polarisation beyond it. The motion and its forces are only those within the cell. By the forces that set off that motion, the phonons' mean energy is 53 meV. That makes the band 0.63 eV wide at half its height in the cold, and 0.71 eV at 300 K. The classical barrier to capture and the Huang–Rhys factor are too sensitive to the small forces that were left on the initial structure to be given. Any error in HSE06's gap passes into these energies. This capture is at the level (0/−1), 0.95 eV above the valence-band top and 3.80 eV below the conduction-band bottom. That isn't among the levels above, since the state at a charge of 0 misses being stable by 0.06 eV where it comes nearest. In that state, with one unpaired electron and 62% of the atoms' spin on one O, it has 6 O at 1.90 to 2.03 Å, where Hf had 7 O at 2.01 to 2.33 Å (of which 1 O is now 2.98 Å away), and lies 0.3 Å off the site. Stiff modes rule the phonons' mean energy, so a Huang–Rhys factor made from it would be a lower bound. The electron is taken from its band's edge, though by this method it first traps itself in this crystal, by 0.85 eV, which would lower the zero-phonon line by as much. In our tests in GaN, this method's emission peaks were 0.15 to 0.9 eV too low.", "O₂ is taken as no richer than at 1000 K and 1 bar, and all else is at 0 K. With the Fermi level less than 1.63 eV below the conduction-band bottom its energy is below zero, so it would form until it had pushed the Fermi level back.", "With two or more holes, this defect may have a lower structure than the search found, since two O atoms can then bond, and not every pair was tried. So the values that this is likeliest to change aren't given, and the others are for the structures that were found."]}, "run_times": {"this_property": ["Our DFT code, r²SCAN single point (24 atoms, 48 k-points): 14 s on 16 vCPUs (AMD EPYC).", "Our DFT code, r²SCAN single point, 4 runs (96 atoms, 1 k-point): from 85 s (charged cell) to 3.6 min (spin-polarised) on 4 vCPUs (Intel Xeon), summing to 8.6 min.", "Our DFT code, HSE06 single point with band energies (24 atoms, 3×3×3 k-mesh, bands at 2 k-points): 3.2 min on 16 vCPUs (AMD EPYC).", "Our DFT code, r²SCAN single point with band energies (24 atoms, 4×4×4 k-mesh, bands at 4 k-points): 16 s on 16 vCPUs (AMD EPYC).", "Our DFT code, r²SCAN DFPT Γ-point phonons, permittivity and Born charges with their ground state (24 atoms, 48 k-points, further k-points of its own for the field's response): 3.3 min on 16 vCPUs (AMD EPYC).", "pydefect, finite-size charge corrections, 11 runs: 2 to 4 s each on 4 vCPUs (AMD EPYC), summing to 30 s.", "Its runs, timed or not, include those on the perfect crystal, and any on an element, but not those behind its hull of competing phases."]}}